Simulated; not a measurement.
{"material": "amorphous Al₃₆Zr₃₁Hf₂₂La₁₁ oxynitride with 7% N", "family": "amorphous high-κ oxides", "design": {"base": "Al", "second": "Hf", "second_percent": 22, "third": "La", "third_percent": 11, "fourth": "Zr", "fourth_percent": 31, "nitrogen": 7}, "nominal_atomic_percent": {"Al": 13.31, "Hf": 8.13, "La": 4.07, "N": 4.41, "O": 58.62, "Zr": 11.46}, "method": "One cell of this glass, which learned potentials quenched from the melt and DFT then relaxed. One cell's values scatter about the glass's. Springs kept the hot anions from pairing. So fast a quench leaves more disorder than a real glass has, and the composition may really crystallise or unmix. VASP then calculated the cells in r²SCAN+rVV10 at one k-point, without spin. A cell counts as relaxed if no force is over 0.15 eV/Å. A learned potential proposes how the ions follow a strain or a field, and directions in which it slides are pinned. That can leave one cell's modulus a fifth too high. The moduli are Voigt's averages, an upper bound. Neighbours are counted within 1.32 times the cation's usual distance to its three nearest anions, and their means are over the cations. The mean bond length averages each kind of bond's median. The formation energy is from the elements' crystals and molecules, whose runs had their own cutoff and k-meshes, with no correction. The electrons' responses are plain r²SCAN's. The spectrum is of independent electrons on a finer mesh, with the empty bands raised by HSE06's shift. Tauc's line is fitted where α is 30,000 to 200,000 per cm, and no gap is given where it ends well below the cells' lowest transitions. The index is at 633 nm, from ε∞ in a finite field, with that spectrum's dispersion.", "check_against_measurements": {"summary": "Against measurements on dense films and bulk glasses of oxides and oxynitrides, this method's mean error, and its root-mean-square error in a change, were: density 1% low and 5% (45 cases); Young's modulus 18% low and 21% (29 cases); index 1% high and 3% (34 cases); dielectric constant κ 3% low and 37% (76 cases); Tauc gap 13% low and 23% (31 cases, and 1 with no value). Over amorphous materials of all sorts, they were 1% high and 2% for 50 bond lengths, and 1% high and 13% for 53 coordination numbers. No formation energy or thermal conductivity was compared.", "properties": {"density": {"bar": "met", "least_change_taken_as_resolved": "12%"}, "Young's modulus": {"bar": "missed, with an error in a change of 21% (23% among films), against a bar of 11% and 64% for predicting no change", "least_change_taken_as_resolved": "26%"}, "refractive index": {"bar": "missed, with an error in a change of 4.1% among films, against a bar of 3.5% and 19% for predicting no change", "least_change_taken_as_resolved": "7%"}, "dielectric constant κ": {"bar": "missed, with an error in a change of 37% (45% among films), against a bar of 15% and 90% for predicting no change", "least_change_taken_as_resolved": "57%"}, "Tauc gap": {"bar": "missed, with an error in a change of 23%, against a bar of 9% and 39% for predicting no change", "least_change_taken_as_resolved": "26%"}, "mean bond length": {"bar": "missed, with an error in a change of 2.7% among films, against a bar of 2% and 22% for predicting no change", "least_change_taken_as_resolved": "4%"}, "mean coordination number": {"bar": "missed, with an error in a change of 13% (15% among films), against a bar of 10% and 69% for predicting no change", "least_change_taken_as_resolved": "17%"}}}, "known_limit": "In the comparison with measurements, five of nine films with much La or Zr had a calculated κ of 1.6 to 1.8 times the measured one, though two of LaLuO₃ had a third too little. So a rise in κ that comes from adding either may not be real.", "atoms_in_the_cell": {"Al": 14, "Hf": 8, "La": 4, "N": 4, "O": 59, "Zr": 11}, "density_g_per_cm3": 5.804, "youngs_modulus_gpa": 143.535, "mean_coordination": 5.757, "mean_bond_length_angstrom": 2.098, "formation_energy_ev_per_atom": -3.402, "static_dielectric_constant": 15.789, "refractive_index": 2.014, "tauc_gap_ev": 4.651, "bulk_modulus_gpa": 124.199, "shear_modulus_gpa": 54.894, "electronic_dielectric_constant": 3.933, "hse06_gap_between_levels_at_gamma_ev": 4.715, "failures": [], "structure_from_the_learned_potential": {"cubic_cell_side_angstrom": 10.783, "positions_angstrom": {"Al": [[8.815, 5.508, 4.175], [8.66, 3.271, 5.714], [8.002, 8.702, 3.746], [5.609, 3.992, 5.613], [0.422, 4.266, 0.931], [1.265, 8.977, 0.303], [7.582, 8.684, 7.628], [0.733, 0.229, 2.282], [1.549, 5.153, 3.503], [6.859, 3.806, 2.889], [4.846, 10.276, 7.055], [8.947, 9.604, 0.857], [3.182, 6.85, 1.462], [3.161, 2.141, 6.918]], "Hf": [[8.018, 3.601, 0.153], [5.368, 6.673, 3.984], [8.333, 0.808, 9.187], [6.813, 6.737, 1.211], [7.349, 0.158, 5.632], [9.521, 7.021, 9.935], [4.764, 4.495, 10.698], [2.377, 9.012, 5.514]], "La": [[2.716, 1.522, 10.157], [3.205, 2.268, 3.151], [4.22, 8.569, 9.636], [10.606, 6.658, 6.502]], "N": [[6.395, 8.164, 2.998], [7.021, 3.472, 6.656], [0.243, 1.262, 3.717], [10.364, 1.069, 9.049]], "O": [[8.715, 3.116, 8.996], [7.824, 9.053, 5.878], [7.212, 5.598, 3.282], [3.019, 5.327, 0.347], [8.841, 1.505, 5.312], [5.537, 3.432, 3.973], [1.498, 3.924, 2.276], [5.423, 10.661, 5.43], [8.772, 5.156, 5.956], [2.443, 1.797, 5.386], [0.375, 7.53, 8.649], [5.257, 5.718, 5.807], [6.738, 2.098, 10.019], [9.691, 3.408, 1.157], [6.448, 4.526, 1.207], [3.456, 6.382, 8.538], [0.09, 5.994, 0.344], [1.112, 3.78, 10.131], [4.364, 1.091, 7.697], [5.377, 6.682, 10.704], [0.508, 8.504, 4.775], [6.32, 4.502, 9.138], [2.036, 1.065, 1.496], [4.108, 3.262, 9.26], [7.706, 10.719, 0.146], [10.634, 5.605, 3.869], [2.806, 10.254, 3.999], [8.845, 9.722, 8.36], [1.863, 6.706, 2.68], [4.515, 2.677, 0.974], [7.399, 2.336, 1.893], [1.022, 9.272, 2.004], [4.648, 0.044, 10.447], [9.184, 8.688, 2.368], [8.013, 8.053, 0.222], [7.106, 0.923, 7.578], [8.507, 3.598, 3.905], [10.332, 3.089, 6.436], [9.881, 5.253, 8.53], [1.861, 10.017, 9.79], [4.534, 6.012, 2.385], [2.241, 7.579, 10.761], [3.365, 9.39, 7.212], [4.279, 3.484, 6.673], [8.13, 7.088, 8.124], [8.969, 7.292, 4.339], [2.617, 4.702, 4.783], [9.843, 0.324, 1.561], [1.498, 4.873, 7.651], [0.769, 10.304, 6.604], [8.226, 5.598, 10.672], [5.949, 9.203, 7.971], [4.068, 8.061, 4.615], [2.078, 7.075, 6.134], [3.894, 8.553, 1.548], [10.318, 8.966, 10.573], [1.711, 2.09, 7.865], [7.934, 10.583, 3.681], [5.082, 0.588, 2.625]], "Zr": [[5.864, 1.018, 0.85], [7.909, 5.002, 7.979], [4.502, 9.53, 3.143], [0.047, 3.207, 8.452], [0.495, 1.361, 5.691], [0.193, 10.015, 8.542], [0.038, 7.7, 3.122], [5.804, 2.603, 8.2], [1.747, 5.878, 9.519], [3.173, 5.521, 6.621], [9.07, 1.497, 3.084]]}}, "structure_relaxed_by_dft": {"cubic_cell_side_angstrom": 10.768, "positions_angstrom": {"Al": [[8.807, 5.509, 4.16], [8.646, 3.271, 5.688], [7.992, 8.695, 3.759], [5.602, 3.99, 5.605], [0.416, 4.255, 0.936], [1.261, 8.958, 0.308], [7.584, 8.678, 7.61], [0.75, 0.215, 2.299], [1.556, 5.145, 3.495], [6.851, 3.811, 2.873], [4.842, 10.267, 7.053], [8.933, 9.585, 0.861], [3.183, 6.84, 1.452], [3.154, 2.145, 6.907]], "Hf": [[7.999, 3.602, 0.147], [5.353, 6.66, 3.988], [8.316, 0.809, 9.162], [6.797, 6.723, 1.225], [7.312, 0.174, 5.585], [9.488, 7.014, 9.932], [4.754, 4.503, 10.674], [2.374, 9.0, 5.518]], "La": [[2.714, 1.525, 10.148], [3.215, 2.257, 3.15], [4.219, 8.548, 9.619], [10.6, 6.654, 6.491]], "N": [[6.373, 8.162, 3.014], [7.009, 3.455, 6.641], [0.234, 1.238, 3.729], [10.343, 1.071, 8.994]], "O": [[8.704, 3.105, 8.99], [7.828, 9.065, 5.865], [7.214, 5.605, 3.253], [3.003, 5.317, 0.353], [8.803, 1.518, 5.278], [5.532, 3.44, 3.962], [1.498, 3.911, 2.275], [5.384, 10.634, 5.41], [8.756, 5.152, 5.939], [2.431, 1.798, 5.381], [0.369, 7.524, 8.639], [5.275, 5.717, 5.818], [6.73, 2.09, 9.997], [9.675, 3.382, 1.154], [6.425, 4.516, 1.201], [3.462, 6.35, 8.536], [0.083, 5.986, 0.357], [1.101, 3.777, 10.12], [4.359, 1.097, 7.681], [5.363, 6.667, 10.681], [0.516, 8.476, 4.775], [6.346, 4.49, 9.147], [2.041, 1.059, 1.501], [4.095, 3.283, 9.228], [7.706, 10.711, 0.152], [10.623, 5.589, 3.855], [2.785, 10.242, 3.991], [8.84, 9.695, 8.368], [1.866, 6.692, 2.672], [4.505, 2.669, 0.955], [7.381, 2.344, 1.881], [1.023, 9.246, 2.007], [4.651, 0.044, 10.415], [9.158, 8.664, 2.369], [7.983, 8.055, 0.219], [7.094, 0.912, 7.545], [8.498, 3.613, 3.886], [10.306, 3.088, 6.425], [9.86, 5.25, 8.543], [1.853, 10.007, 9.785], [4.55, 6.012, 2.361], [2.238, 7.565, 10.74], [3.364, 9.378, 7.221], [4.272, 3.482, 6.656], [8.117, 7.078, 8.115], [8.964, 7.284, 4.353], [2.639, 4.718, 4.77], [9.848, 0.311, 1.562], [1.487, 4.866, 7.635], [0.793, 10.274, 6.597], [8.224, 5.603, 10.73], [5.948, 9.185, 7.954], [4.051, 8.04, 4.614], [2.086, 7.072, 6.155], [3.897, 8.541, 1.539], [10.302, 8.947, 10.567], [1.72, 2.096, 7.868], [7.907, 10.573, 3.649], [5.078, 0.586, 2.623]], "Zr": [[5.861, 1.012, 0.846], [7.9, 4.997, 7.945], [4.493, 9.514, 3.142], [0.043, 3.194, 8.439], [0.489, 1.353, 5.696], [0.203, 9.984, 8.531], [0.035, 7.683, 3.115], [5.796, 2.6, 8.189], [1.733, 5.863, 9.512], [3.18, 5.509, 6.629], [9.06, 1.498, 3.056]]}}, "run_times": ["melt and quench on the learned potential PET-MAD-S 1.6 (with VASP's single points, to correct its pressure), 6 runs (95 to 100 atoms): 4,884 to 5,285 s each on 4 vCPUs (AMD EPYC).", "r²SCAN+rVV10 relaxation in VASP, 6 runs (95 to 100 atoms): 463 to 1,939 s each on 16 vCPUs (AMD EPYC).", "r²SCAN response to a field in VASP, 4 runs (95 to 100 atoms): 1,751 to 2,971 s each on 16 vCPUs (AMD EPYC, Intel Xeon).", "r²SCAN+rVV10 force constants in VASP, 4 runs (95 to 100 atoms): 707 to 974 s each on 16 vCPUs (AMD EPYC, Intel Xeon).", "r²SCAN+rVV10 elastic constants in VASP, 6 runs (95 to 100 atoms): 811 to 1,879 s each on 16 vCPUs (AMD EPYC).", "HSE06 levels in VASP, 4 runs (95 to 100 atoms): 346 to 473 s each on 16 vCPUs (AMD EPYC).", "r²SCAN optical spectrum in VASP, 4 runs (95 to 100 atoms): 646 to 801 s each on 16 vCPUs (AMD EPYC, Intel Xeon)."]}